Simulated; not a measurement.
{"series": "on α-cristobalite SiO₂(101) with 4.9 single silanols per nm²: first ZrCp(NMe₂)₃ binds at O–H and loses NMe₂ as HNMe₂; and in this step HY replaces the grafted group's NMe₂ with Y, releasing HNMe₂", "what_changes": "the molecule HY", "about": "These values are gathered from the members' own records, and the series may have further members that aren't given here. A pair of members is compared in the methods that have both. The methods disagree on it if two put it in opposite orders, each by more than any stated margin, and it's otherwise too close to tell if one is within that margin. Signs are counted likewise. A percentage is null where the mean size is within the margin. Agreement between methods doesn't show that they're right.", "quantities": [{"quantity": "the barrier from the lowest earlier minimum on the surface to the saddle, in eV", "methods_and_checks": [{"for": ["H₂", "H₂O₂", "H₂S"], "about": "Plane-wave PAW DFT on slabs in VASP 6.6.1, with no zero-point terms. A learned potential proposed the structures, r²SCAN+rVV10 converged them, and any other method is a single point on those. This sort of step missed our check against measurements. Against 4 measured apparent activation energies, of silanes with silica's OH and of water with Al–CH₃, with zero-point terms added, r²SCAN+rVV10 was off by 0.27 eV on average (31% of their mean size), and too low in 2. On the same structures the error was 0.26 eV (30%) in HSE06-D3(BJ), 0.28 eV (33%) in rev-vdW-DF2, 0.48 eV (56%) in RPBE. Of 5 differences over 0.3 eV between those cases, r²SCAN+rVV10 had the right sign in 3, and was off by 0.45 eV (55%) on average. One reference was measured in supercritical CO₂, and one is our slope through two measured rates. No barrier of a metal precursor, or on a nitride, was checked. As a rough test of energies, one molecule's ligand exchanges in r²SCAN+rVV10 released this share of a whole cycle's measured heat, which includes the film's condensation: 72% for Al₂O₃. These checks, and any counts of repeated searches, are from calculations in our DFT code, another code. On our DFT code's structures for 81 cases, VASP's barriers and energies differed from that code's by a mean 0.016 eV in r²SCAN+rVV10 (1.4% of their mean size), by 0.009 eV or less in HSE06-D3(BJ) and RPBE (under 1%), and by 0.031 eV in rev-vdW-DF2 (3%). In the 38 quickest of 64 cases that were repeated whole, r²SCAN+rVV10's values differed by a median 0.013 eV (1%). But three of those searches ended with another path or site, and had values up to fourfold, or 1.5 eV, apart. RPBE has no dispersion term, so can put a state that dispersion binds, as it does a large adsorbed molecule, far too high. The methods' agreement is therefore also counted without it. A value “on a cluster” is a hybrid's on the slab, corrected to the named method on a cluster that is cut from it, and so isn't independent of that hybrid's."}, {"for": ["N₂H₄"], "about": "Plane-wave PAW DFT on slabs in VASP 6.6.1, with no zero-point terms. A learned potential proposed the structures, r²SCAN+rVV10 converged them, and any other method is a single point on those. This sort of step missed our check against measurements. Against 4 measured apparent activation energies, of silanes with silica's OH and of water with Al–CH₃, with zero-point terms added, r²SCAN+rVV10 was off by 0.27 eV on average (31% of their mean size), and too low in 2. On the same structures the error was 0.26 eV (30%) in HSE06-D3(BJ), 0.28 eV (33%) in rev-vdW-DF2, 0.48 eV (56%) in RPBE. Of 5 differences over 0.3 eV between those cases, r²SCAN+rVV10 had the right sign in 3, and was off by 0.45 eV (55%) on average. One reference was measured in supercritical CO₂, and one is our slope through two measured rates. No barrier of a metal precursor, or on a nitride, was checked. As a rough test of energies, one molecule's ligand exchanges in r²SCAN+rVV10 released this share of a whole cycle's measured heat, which includes the film's condensation: 72% for Al₂O₃. These checks, and any counts of repeated searches, are from calculations in our DFT code, another code. On our DFT code's structures for 81 cases, VASP's barriers and energies differed from that code's by a mean 0.016 eV in r²SCAN+rVV10 (1.4% of their mean size), by 0.009 eV or less in HSE06-D3(BJ) and RPBE (under 1%), and by 0.031 eV in rev-vdW-DF2 (3%). In the 38 quickest of 64 cases that were repeated whole, r²SCAN+rVV10's values differed by a median 0.013 eV (1%). But three of those searches ended with another path or site, and had values up to fourfold, or 1.5 eV, apart. RPBE has no dispersion term, so can put a state that dispersion binds, as it does a large adsorbed molecule, far too high. The methods' agreement is therefore also counted without it."}], "members": [{"member": "H₂", "note": "Its own record lists a doubt.", "r²SCAN+rVV10": 0.99, "HSE06-D3(BJ)": 1.01, "rev-vdW-DF2": 1.03, "RPBE": 1.26, "ωB97M-V on a cluster": 1.13}, {"member": "H₂O₂", "note": "Its own record lists a doubt.", "r²SCAN+rVV10": 0.01, "HSE06-D3(BJ)": 0.0, "rev-vdW-DF2": 0.01, "RPBE": 0.0, "ωB97M-V on a cluster": 0.03}, {"member": "H₂S", "note": "Its own record lists a doubt.", "r²SCAN+rVV10": 0.32, "HSE06-D3(BJ)": 0.37, "rev-vdW-DF2": 0.35, "RPBE": 0.48, "ωB97M-V on a cluster": 0.52}, {"member": "N₂H₄", "note": "Its own record lists a doubt.", "r²SCAN+rVV10": 1.2, "HSE06-D3(BJ)": 1.21, "rev-vdW-DF2": 1.24, "RPBE": 1.27}], "agreement": {"margin": 0.03, "all methods but RPBE and ωB97M-V on a cluster": {"on_each_member's_sign": {"agree": 3, "disagree": 0, "too_close_to_tell": 1}, "on_each_pair's_order": {"agree": 6, "disagree": 0}}, "all methods": {"on_each_member's_sign": {"agree": 3, "disagree": 0, "too_close_to_tell": 1}, "on_each_pair's_order": {"agree": 5, "disagree": 0, "too_close_to_tell": 1}}, "HSE06-D3(BJ) against r²SCAN+rVV10": {"on_each_member's_sign": {"agree": 3, "disagree": 0, "too_close_to_tell": 1}, "on_each_pair's_order": {"agree": 6, "disagree": 0}, "mean_difference": 0.0175, "mean_absolute_difference_as_percent_of_the_mean_size": 3.6, "mean_absolute_difference_in_changes_between_members_as_percent_of_their_mean_size": 4.5}, "rev-vdW-DF2 against r²SCAN+rVV10": {"on_each_member's_sign": {"agree": 3, "disagree": 0, "too_close_to_tell": 1}, "on_each_pair's_order": {"agree": 6, "disagree": 0}, "mean_difference": 0.0275, "mean_absolute_difference_as_percent_of_the_mean_size": 4.4, "mean_absolute_difference_in_changes_between_members_as_percent_of_their_mean_size": 3.1}, "RPBE against r²SCAN+rVV10": {"on_each_member's_sign": {"agree": 3, "disagree": 0, "too_close_to_tell": 1}, "on_each_pair's_order": {"agree": 5, "disagree": 0, "too_close_to_tell": 1}, "mean_difference": 0.123, "mean_absolute_difference_as_percent_of_the_mean_size": 20.2, "mean_absolute_difference_in_changes_between_members_as_percent_of_their_mean_size": 21.9}, "ωB97M-V on a cluster against r²SCAN+rVV10": {"on_each_member's_sign": {"agree": 2, "disagree": 0, "too_close_to_tell": 1}, "on_each_pair's_order": {"agree": 3, "disagree": 0}, "mean_difference": 0.12, "mean_absolute_difference_as_percent_of_the_mean_size": 27.3, "mean_absolute_difference_in_changes_between_members_as_percent_of_their_mean_size": 18.4}}}, {"quantity": "the largest rise on the whole way from the reactants to the products, any desorption included, in eV", "methods_and_checks": [{"for": ["H₂", "H₂O₂", "H₂S"], "about": "Plane-wave PAW DFT on slabs in VASP 6.6.1, with no zero-point terms. A learned potential proposed the structures, r²SCAN+rVV10 converged them, and any other method is a single point on those. This sort of step missed our check against measurements. Against 4 measured apparent activation energies, of silanes with silica's OH and of water with Al–CH₃, with zero-point terms added, r²SCAN+rVV10 was off by 0.27 eV on average (31% of their mean size), and too low in 2. On the same structures the error was 0.26 eV (30%) in HSE06-D3(BJ), 0.28 eV (33%) in rev-vdW-DF2, 0.48 eV (56%) in RPBE. Of 5 differences over 0.3 eV between those cases, r²SCAN+rVV10 had the right sign in 3, and was off by 0.45 eV (55%) on average. One reference was measured in supercritical CO₂, and one is our slope through two measured rates. No barrier of a metal precursor, or on a nitride, was checked. As a rough test of energies, one molecule's ligand exchanges in r²SCAN+rVV10 released this share of a whole cycle's measured heat, which includes the film's condensation: 72% for Al₂O₃. These checks, and any counts of repeated searches, are from calculations in our DFT code, another code. On our DFT code's structures for 81 cases, VASP's barriers and energies differed from that code's by a mean 0.016 eV in r²SCAN+rVV10 (1.4% of their mean size), by 0.009 eV or less in HSE06-D3(BJ) and RPBE (under 1%), and by 0.031 eV in rev-vdW-DF2 (3%). In the 38 quickest of 64 cases that were repeated whole, r²SCAN+rVV10's values differed by a median 0.013 eV (1%). But three of those searches ended with another path or site, and had values up to fourfold, or 1.5 eV, apart. RPBE has no dispersion term, so can put a state that dispersion binds, as it does a large adsorbed molecule, far too high. The methods' agreement is therefore also counted without it. A value “on a cluster” is a hybrid's on the slab, corrected to the named method on a cluster that is cut from it, and so isn't independent of that hybrid's."}, {"for": ["N₂H₄"], "about": "Plane-wave PAW DFT on slabs in VASP 6.6.1, with no zero-point terms. A learned potential proposed the structures, r²SCAN+rVV10 converged them, and any other method is a single point on those. This sort of step missed our check against measurements. Against 4 measured apparent activation energies, of silanes with silica's OH and of water with Al–CH₃, with zero-point terms added, r²SCAN+rVV10 was off by 0.27 eV on average (31% of their mean size), and too low in 2. On the same structures the error was 0.26 eV (30%) in HSE06-D3(BJ), 0.28 eV (33%) in rev-vdW-DF2, 0.48 eV (56%) in RPBE. Of 5 differences over 0.3 eV between those cases, r²SCAN+rVV10 had the right sign in 3, and was off by 0.45 eV (55%) on average. One reference was measured in supercritical CO₂, and one is our slope through two measured rates. No barrier of a metal precursor, or on a nitride, was checked. As a rough test of energies, one molecule's ligand exchanges in r²SCAN+rVV10 released this share of a whole cycle's measured heat, which includes the film's condensation: 72% for Al₂O₃. These checks, and any counts of repeated searches, are from calculations in our DFT code, another code. On our DFT code's structures for 81 cases, VASP's barriers and energies differed from that code's by a mean 0.016 eV in r²SCAN+rVV10 (1.4% of their mean size), by 0.009 eV or less in HSE06-D3(BJ) and RPBE (under 1%), and by 0.031 eV in rev-vdW-DF2 (3%). In the 38 quickest of 64 cases that were repeated whole, r²SCAN+rVV10's values differed by a median 0.013 eV (1%). But three of those searches ended with another path or site, and had values up to fourfold, or 1.5 eV, apart. RPBE has no dispersion term, so can put a state that dispersion binds, as it does a large adsorbed molecule, far too high. The methods' agreement is therefore also counted without it."}], "members": [{"member": "H₂", "note": "Its own record lists a doubt.", "r²SCAN+rVV10": 0.99, "HSE06-D3(BJ)": 1.01, "rev-vdW-DF2": 1.03, "RPBE": 1.36, "ωB97M-V on a cluster": 1.13}, {"member": "H₂O₂", "note": "Its own record lists a doubt.", "r²SCAN+rVV10": 0.71, "HSE06-D3(BJ)": 0.5, "rev-vdW-DF2": 0.55, "RPBE": 0.55, "ωB97M-V on a cluster": 0.64}, {"member": "H₂S", "note": "Its own record lists a doubt.", "r²SCAN+rVV10": 0.46, "HSE06-D3(BJ)": 0.37, "rev-vdW-DF2": 0.35, "RPBE": 0.48, "ωB97M-V on a cluster": 0.52}, {"member": "N₂H₄", "note": "Its own record lists a doubt.", "r²SCAN+rVV10": 1.2, "HSE06-D3(BJ)": 1.21, "rev-vdW-DF2": 1.24, "RPBE": 1.27}], "agreement": {"margin": 0.03, "all methods but RPBE and ωB97M-V on a cluster": {"on_each_member's_sign": {"agree": 4, "disagree": 0}, "on_each_pair's_order": {"agree": 6, "disagree": 0}}, "all methods": {"on_each_member's_sign": {"agree": 4, "disagree": 0}, "on_each_pair's_order": {"agree": 5, "disagree": 1}}, "HSE06-D3(BJ) against r²SCAN+rVV10": {"on_each_member's_sign": {"agree": 4, "disagree": 0}, "on_each_pair's_order": {"agree": 6, "disagree": 0}, "mean_difference": -0.0675, "mean_absolute_difference_as_percent_of_the_mean_size": 9.8, "mean_absolute_difference_in_changes_between_members_as_percent_of_their_mean_size": 31.6}, "rev-vdW-DF2 against r²SCAN+rVV10": {"on_each_member's_sign": {"agree": 4, "disagree": 0}, "on_each_pair's_order": {"agree": 6, "disagree": 0}, "mean_difference": -0.0475, "mean_absolute_difference_as_percent_of_the_mean_size": 10.4, "mean_absolute_difference_in_changes_between_members_as_percent_of_their_mean_size": 30.0}, "RPBE against r²SCAN+rVV10": {"on_each_member's_sign": {"agree": 4, "disagree": 0}, "on_each_pair's_order": {"agree": 5, "disagree": 1}, "mean_difference": 0.075, "mean_absolute_difference_as_percent_of_the_mean_size": 18.5, "mean_absolute_difference_in_changes_between_members_as_percent_of_their_mean_size": 65.6}, "ωB97M-V on a cluster against r²SCAN+rVV10": {"on_each_member's_sign": {"agree": 3, "disagree": 0}, "on_each_pair's_order": {"agree": 3, "disagree": 0}, "mean_difference": 0.0433, "mean_absolute_difference_as_percent_of_the_mean_size": 12.5, "mean_absolute_difference_in_changes_between_members_as_percent_of_their_mean_size": 39.6}}}, {"quantity": "the saddle's energy from the gas, in eV", "methods_and_checks": [{"for": ["H₂", "H₂O₂", "H₂S"], "about": "Plane-wave PAW DFT on slabs in VASP 6.6.1, with no zero-point terms. A learned potential proposed the structures, r²SCAN+rVV10 converged them, and any other method is a single point on those. This sort of step missed our check against measurements. Against 4 measured apparent activation energies, of silanes with silica's OH and of water with Al–CH₃, with zero-point terms added, r²SCAN+rVV10 was off by 0.27 eV on average (31% of their mean size), and too low in 2. On the same structures the error was 0.26 eV (30%) in HSE06-D3(BJ), 0.28 eV (33%) in rev-vdW-DF2, 0.48 eV (56%) in RPBE. Of 5 differences over 0.3 eV between those cases, r²SCAN+rVV10 had the right sign in 3, and was off by 0.45 eV (55%) on average. One reference was measured in supercritical CO₂, and one is our slope through two measured rates. No barrier of a metal precursor, or on a nitride, was checked. As a rough test of energies, one molecule's ligand exchanges in r²SCAN+rVV10 released this share of a whole cycle's measured heat, which includes the film's condensation: 72% for Al₂O₃. These checks, and any counts of repeated searches, are from calculations in our DFT code, another code. On our DFT code's structures for 81 cases, VASP's barriers and energies differed from that code's by a mean 0.016 eV in r²SCAN+rVV10 (1.4% of their mean size), by 0.009 eV or less in HSE06-D3(BJ) and RPBE (under 1%), and by 0.031 eV in rev-vdW-DF2 (3%). In the 38 quickest of 64 cases that were repeated whole, r²SCAN+rVV10's values differed by a median 0.013 eV (1%). But three of those searches ended with another path or site, and had values up to fourfold, or 1.5 eV, apart. RPBE has no dispersion term, so can put a state that dispersion binds, as it does a large adsorbed molecule, far too high. The methods' agreement is therefore also counted without it. A value “on a cluster” is a hybrid's on the slab, corrected to the named method on a cluster that is cut from it, and so isn't independent of that hybrid's."}, {"for": ["N₂H₄"], "about": "Plane-wave PAW DFT on slabs in VASP 6.6.1, with no zero-point terms. A learned potential proposed the structures, r²SCAN+rVV10 converged them, and any other method is a single point on those. This sort of step missed our check against measurements. Against 4 measured apparent activation energies, of silanes with silica's OH and of water with Al–CH₃, with zero-point terms added, r²SCAN+rVV10 was off by 0.27 eV on average (31% of their mean size), and too low in 2. On the same structures the error was 0.26 eV (30%) in HSE06-D3(BJ), 0.28 eV (33%) in rev-vdW-DF2, 0.48 eV (56%) in RPBE. Of 5 differences over 0.3 eV between those cases, r²SCAN+rVV10 had the right sign in 3, and was off by 0.45 eV (55%) on average. One reference was measured in supercritical CO₂, and one is our slope through two measured rates. No barrier of a metal precursor, or on a nitride, was checked. As a rough test of energies, one molecule's ligand exchanges in r²SCAN+rVV10 released this share of a whole cycle's measured heat, which includes the film's condensation: 72% for Al₂O₃. These checks, and any counts of repeated searches, are from calculations in our DFT code, another code. On our DFT code's structures for 81 cases, VASP's barriers and energies differed from that code's by a mean 0.016 eV in r²SCAN+rVV10 (1.4% of their mean size), by 0.009 eV or less in HSE06-D3(BJ) and RPBE (under 1%), and by 0.031 eV in rev-vdW-DF2 (3%). In the 38 quickest of 64 cases that were repeated whole, r²SCAN+rVV10's values differed by a median 0.013 eV (1%). But three of those searches ended with another path or site, and had values up to fourfold, or 1.5 eV, apart. RPBE has no dispersion term, so can put a state that dispersion binds, as it does a large adsorbed molecule, far too high. The methods' agreement is therefore also counted without it."}], "members": [{"member": "H₂", "note": "Its own record lists a doubt.", "r²SCAN+rVV10": 0.9, "HSE06-D3(BJ)": 0.91, "rev-vdW-DF2": 0.93, "RPBE": 1.36, "ωB97M-V on a cluster": 1.03}, {"member": "H₂O₂", "note": "Its own record lists a doubt.", "r²SCAN+rVV10": -0.53, "HSE06-D3(BJ)": -0.26, "rev-vdW-DF2": -0.38, "RPBE": 0.55, "ωB97M-V on a cluster": -0.3}, {"member": "H₂S", "note": "Its own record lists a doubt.", "r²SCAN+rVV10": -0.14, "HSE06-D3(BJ)": -0.13, "rev-vdW-DF2": -0.09, "RPBE": 0.48, "ωB97M-V on a cluster": 0.04}, {"member": "N₂H₄", "note": "Its own record lists a doubt.", "r²SCAN+rVV10": 0.26, "HSE06-D3(BJ)": 0.33, "rev-vdW-DF2": 0.35, "RPBE": 0.93}], "agreement": {"margin": 0.03, "all methods but RPBE and ωB97M-V on a cluster": {"on_each_member's_sign": {"agree": 4, "disagree": 0}, "on_each_pair's_order": {"agree": 6, "disagree": 0}}, "all methods": {"on_each_member's_sign": {"agree": 2, "disagree": 2}, "on_each_pair's_order": {"agree": 5, "disagree": 1}}, "HSE06-D3(BJ) against r²SCAN+rVV10": {"on_each_member's_sign": {"agree": 4, "disagree": 0}, "on_each_pair's_order": {"agree": 6, "disagree": 0}, "mean_difference": 0.09, "mean_absolute_difference_as_percent_of_the_mean_size": 19.7, "mean_absolute_difference_in_changes_between_members_as_percent_of_their_mean_size": 17.9}, "rev-vdW-DF2 against r²SCAN+rVV10": {"on_each_member's_sign": {"agree": 4, "disagree": 0}, "on_each_pair's_order": {"agree": 6, "disagree": 0}, "mean_difference": 0.08, "mean_absolute_difference_as_percent_of_the_mean_size": 17.5, "mean_absolute_difference_in_changes_between_members_as_percent_of_their_mean_size": 8.5}, "RPBE against r²SCAN+rVV10": {"on_each_member's_sign": {"agree": 2, "disagree": 2}, "on_each_pair's_order": {"agree": 5, "disagree": 1}, "mean_difference": 0.708, "mean_absolute_difference_as_percent_of_the_mean_size": 154.6, "mean_absolute_difference_in_changes_between_members_as_percent_of_their_mean_size": 40.7}, "ωB97M-V on a cluster against r²SCAN+rVV10": {"on_each_member's_sign": {"agree": 2, "disagree": 1}, "on_each_pair's_order": {"agree": 3, "disagree": 0}, "mean_difference": 0.18, "mean_absolute_difference_as_percent_of_the_mean_size": 34.4, "mean_absolute_difference_in_changes_between_members_as_percent_of_their_mean_size": 7.0}}}, {"quantity": "the adsorption energy, in eV", "methods_and_checks": [{"for": ["H₂", "H₂O₂", "H₂S"], "about": "Plane-wave PAW DFT on slabs in VASP 6.6.1, with no zero-point terms. A learned potential proposed the structures, r²SCAN+rVV10 converged them, and any other method is a single point on those. This sort of step missed our check against measurements. Against 4 measured apparent activation energies, of silanes with silica's OH and of water with Al–CH₃, with zero-point terms added, r²SCAN+rVV10 was off by 0.27 eV on average (31% of their mean size), and too low in 2. On the same structures the error was 0.26 eV (30%) in HSE06-D3(BJ), 0.28 eV (33%) in rev-vdW-DF2, 0.48 eV (56%) in RPBE. Of 5 differences over 0.3 eV between those cases, r²SCAN+rVV10 had the right sign in 3, and was off by 0.45 eV (55%) on average. One reference was measured in supercritical CO₂, and one is our slope through two measured rates. No barrier of a metal precursor, or on a nitride, was checked. As a rough test of energies, one molecule's ligand exchanges in r²SCAN+rVV10 released this share of a whole cycle's measured heat, which includes the film's condensation: 72% for Al₂O₃. These checks, and any counts of repeated searches, are from calculations in our DFT code, another code. On our DFT code's structures for 81 cases, VASP's barriers and energies differed from that code's by a mean 0.016 eV in r²SCAN+rVV10 (1.4% of their mean size), by 0.009 eV or less in HSE06-D3(BJ) and RPBE (under 1%), and by 0.031 eV in rev-vdW-DF2 (3%). In the 38 quickest of 64 cases that were repeated whole, r²SCAN+rVV10's values differed by a median 0.013 eV (1%). But three of those searches ended with another path or site, and had values up to fourfold, or 1.5 eV, apart. RPBE has no dispersion term, so can put a state that dispersion binds, as it does a large adsorbed molecule, far too high. The methods' agreement is therefore also counted without it. A value “on a cluster” is a hybrid's on the slab, corrected to the named method on a cluster that is cut from it, and so isn't independent of that hybrid's."}, {"for": ["N₂H₄"], "about": "Plane-wave PAW DFT on slabs in VASP 6.6.1, with no zero-point terms. A learned potential proposed the structures, r²SCAN+rVV10 converged them, and any other method is a single point on those. This sort of step missed our check against measurements. Against 4 measured apparent activation energies, of silanes with silica's OH and of water with Al–CH₃, with zero-point terms added, r²SCAN+rVV10 was off by 0.27 eV on average (31% of their mean size), and too low in 2. On the same structures the error was 0.26 eV (30%) in HSE06-D3(BJ), 0.28 eV (33%) in rev-vdW-DF2, 0.48 eV (56%) in RPBE. Of 5 differences over 0.3 eV between those cases, r²SCAN+rVV10 had the right sign in 3, and was off by 0.45 eV (55%) on average. One reference was measured in supercritical CO₂, and one is our slope through two measured rates. No barrier of a metal precursor, or on a nitride, was checked. As a rough test of energies, one molecule's ligand exchanges in r²SCAN+rVV10 released this share of a whole cycle's measured heat, which includes the film's condensation: 72% for Al₂O₃. These checks, and any counts of repeated searches, are from calculations in our DFT code, another code. On our DFT code's structures for 81 cases, VASP's barriers and energies differed from that code's by a mean 0.016 eV in r²SCAN+rVV10 (1.4% of their mean size), by 0.009 eV or less in HSE06-D3(BJ) and RPBE (under 1%), and by 0.031 eV in rev-vdW-DF2 (3%). In the 38 quickest of 64 cases that were repeated whole, r²SCAN+rVV10's values differed by a median 0.013 eV (1%). But three of those searches ended with another path or site, and had values up to fourfold, or 1.5 eV, apart. RPBE has no dispersion term, so can put a state that dispersion binds, as it does a large adsorbed molecule, far too high. The methods' agreement is therefore also counted without it."}], "members": [{"member": "H₂", "note": "Its own record lists a doubt.", "r²SCAN+rVV10": -0.1, "HSE06-D3(BJ)": -0.1, "rev-vdW-DF2": -0.09, "RPBE": 0.1, "ωB97M-V on a cluster": -0.1}, {"member": "H₂O₂", "note": "Its own record lists a doubt.", "r²SCAN+rVV10": -0.54, "HSE06-D3(BJ)": -0.26, "rev-vdW-DF2": -0.38, "RPBE": 0.55, "ωB97M-V on a cluster": -0.33}, {"member": "H₂S", "note": "Its own record lists a doubt.", "r²SCAN+rVV10": -0.46, "HSE06-D3(BJ)": -0.5, "rev-vdW-DF2": -0.44, "RPBE": 0.0, "ωB97M-V on a cluster": -0.49}, {"member": "N₂H₄", "note": "Its own record lists a doubt.", "r²SCAN+rVV10": -0.94, "HSE06-D3(BJ)": -0.88, "rev-vdW-DF2": -0.89, "RPBE": -0.34}], "agreement": {"margin": 0.03, "all methods but RPBE and ωB97M-V on a cluster": {"on_each_member's_sign": {"agree": 4, "disagree": 0}, "on_each_pair's_order": {"agree": 5, "disagree": 1}}, "all methods": {"on_each_member's_sign": {"agree": 1, "disagree": 2, "too_close_to_tell": 1}, "on_each_pair's_order": {"agree": 4, "disagree": 2}}, "HSE06-D3(BJ) against r²SCAN+rVV10": {"on_each_member's_sign": {"agree": 4, "disagree": 0}, "on_each_pair's_order": {"agree": 5, "disagree": 1}, "mean_difference": 0.075, "mean_absolute_difference_as_percent_of_the_mean_size": 18.6, "mean_absolute_difference_in_changes_between_members_as_percent_of_their_mean_size": 39.2}, "rev-vdW-DF2 against r²SCAN+rVV10": {"on_each_member's_sign": {"agree": 4, "disagree": 0}, "on_each_pair's_order": {"agree": 5, "disagree": 1}, "mean_difference": 0.06, "mean_absolute_difference_as_percent_of_the_mean_size": 11.8, "mean_absolute_difference_in_changes_between_members_as_percent_of_their_mean_size": 18.5}, "RPBE against r²SCAN+rVV10": {"on_each_member's_sign": {"agree": 1, "disagree": 2, "too_close_to_tell": 1}, "on_each_pair's_order": {"agree": 4, "disagree": 2}, "mean_difference": 0.588, "mean_absolute_difference_as_percent_of_the_mean_size": 115.2, "mean_absolute_difference_in_changes_between_members_as_percent_of_their_mean_size": 108.1}, "ωB97M-V on a cluster against r²SCAN+rVV10": {"on_each_member's_sign": {"agree": 3, "disagree": 0}, "on_each_pair's_order": {"agree": 2, "disagree": 1}, "mean_difference": 0.06, "mean_absolute_difference_as_percent_of_the_mean_size": 21.8, "mean_absolute_difference_in_changes_between_members_as_percent_of_their_mean_size": 54.5}}}, {"quantity": "the reaction energy, in eV", "methods_and_checks": [{"for": ["H₂", "H₂O₂", "H₂S"], "about": "Plane-wave PAW DFT on slabs in VASP 6.6.1, with no zero-point terms. A learned potential proposed the structures, r²SCAN+rVV10 converged them, and any other method is a single point on those. This sort of step missed our check against measurements. Against 4 measured apparent activation energies, of silanes with silica's OH and of water with Al–CH₃, with zero-point terms added, r²SCAN+rVV10 was off by 0.27 eV on average (31% of their mean size), and too low in 2. On the same structures the error was 0.26 eV (30%) in HSE06-D3(BJ), 0.28 eV (33%) in rev-vdW-DF2, 0.48 eV (56%) in RPBE. Of 5 differences over 0.3 eV between those cases, r²SCAN+rVV10 had the right sign in 3, and was off by 0.45 eV (55%) on average. One reference was measured in supercritical CO₂, and one is our slope through two measured rates. No barrier of a metal precursor, or on a nitride, was checked. As a rough test of energies, one molecule's ligand exchanges in r²SCAN+rVV10 released this share of a whole cycle's measured heat, which includes the film's condensation: 72% for Al₂O₃. These checks, and any counts of repeated searches, are from calculations in our DFT code, another code. On our DFT code's structures for 81 cases, VASP's barriers and energies differed from that code's by a mean 0.016 eV in r²SCAN+rVV10 (1.4% of their mean size), by 0.009 eV or less in HSE06-D3(BJ) and RPBE (under 1%), and by 0.031 eV in rev-vdW-DF2 (3%). In the 38 quickest of 64 cases that were repeated whole, r²SCAN+rVV10's values differed by a median 0.013 eV (1%). But three of those searches ended with another path or site, and had values up to fourfold, or 1.5 eV, apart. RPBE has no dispersion term, so can put a state that dispersion binds, as it does a large adsorbed molecule, far too high. The methods' agreement is therefore also counted without it. A value “on a cluster” is a hybrid's on the slab, corrected to the named method on a cluster that is cut from it, and so isn't independent of that hybrid's."}, {"for": ["N₂H₄"], "about": "Plane-wave PAW DFT on slabs in VASP 6.6.1, with no zero-point terms. A learned potential proposed the structures, r²SCAN+rVV10 converged them, and any other method is a single point on those. This sort of step missed our check against measurements. Against 4 measured apparent activation energies, of silanes with silica's OH and of water with Al–CH₃, with zero-point terms added, r²SCAN+rVV10 was off by 0.27 eV on average (31% of their mean size), and too low in 2. On the same structures the error was 0.26 eV (30%) in HSE06-D3(BJ), 0.28 eV (33%) in rev-vdW-DF2, 0.48 eV (56%) in RPBE. Of 5 differences over 0.3 eV between those cases, r²SCAN+rVV10 had the right sign in 3, and was off by 0.45 eV (55%) on average. One reference was measured in supercritical CO₂, and one is our slope through two measured rates. No barrier of a metal precursor, or on a nitride, was checked. As a rough test of energies, one molecule's ligand exchanges in r²SCAN+rVV10 released this share of a whole cycle's measured heat, which includes the film's condensation: 72% for Al₂O₃. These checks, and any counts of repeated searches, are from calculations in our DFT code, another code. On our DFT code's structures for 81 cases, VASP's barriers and energies differed from that code's by a mean 0.016 eV in r²SCAN+rVV10 (1.4% of their mean size), by 0.009 eV or less in HSE06-D3(BJ) and RPBE (under 1%), and by 0.031 eV in rev-vdW-DF2 (3%). In the 38 quickest of 64 cases that were repeated whole, r²SCAN+rVV10's values differed by a median 0.013 eV (1%). But three of those searches ended with another path or site, and had values up to fourfold, or 1.5 eV, apart. RPBE has no dispersion term, so can put a state that dispersion binds, as it does a large adsorbed molecule, far too high. The methods' agreement is therefore also counted without it."}], "members": [{"member": "H₂", "note": "Its own record lists a doubt.", "r²SCAN+rVV10": 1.01, "HSE06-D3(BJ)": 0.83, "rev-vdW-DF2": 1.02, "RPBE": 0.35}, {"member": "H₂O₂", "note": "Its own record lists a doubt.", "r²SCAN+rVV10": -1.0, "HSE06-D3(BJ)": -0.87, "rev-vdW-DF2": -0.95, "RPBE": -1.13}, {"member": "H₂S", "note": "Its own record lists a doubt.", "r²SCAN+rVV10": -0.37, "HSE06-D3(BJ)": -0.51, "rev-vdW-DF2": -0.32, "RPBE": -0.75}, {"member": "N₂H₄", "note": "Its own record lists a doubt.", "r²SCAN+rVV10": -0.45, "HSE06-D3(BJ)": -0.42, "rev-vdW-DF2": -0.43, "RPBE": -0.54}], "agreement": {"margin": 0.03, "all methods but RPBE": {"on_each_member's_sign": {"agree": 4, "disagree": 0}, "on_each_pair's_order": {"agree": 5, "disagree": 1}}, "all methods": {"on_each_member's_sign": {"agree": 4, "disagree": 0}, "on_each_pair's_order": {"agree": 5, "disagree": 1}}, "HSE06-D3(BJ) against r²SCAN+rVV10": {"on_each_member's_sign": {"agree": 4, "disagree": 0}, "on_each_pair's_order": {"agree": 5, "disagree": 1}, "mean_difference": -0.04, "mean_absolute_difference_as_percent_of_the_mean_size": 17.0, "mean_absolute_difference_in_changes_between_members_as_percent_of_their_mean_size": 18.0}, "rev-vdW-DF2 against r²SCAN+rVV10": {"on_each_member's_sign": {"agree": 4, "disagree": 0}, "on_each_pair's_order": {"agree": 6, "disagree": 0}, "mean_difference": 0.0325, "mean_absolute_difference_as_percent_of_the_mean_size": 4.6, "mean_absolute_difference_in_changes_between_members_as_percent_of_their_mean_size": 2.5}, "RPBE against r²SCAN+rVV10": {"on_each_member's_sign": {"agree": 4, "disagree": 0}, "on_each_pair's_order": {"agree": 5, "disagree": 1}, "mean_difference": -0.315, "mean_absolute_difference_as_percent_of_the_mean_size": 44.5, "mean_absolute_difference_in_changes_between_members_as_percent_of_their_mean_size": 32.1}}}]}